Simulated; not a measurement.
{"formula": "KCm2NbO6", "space_group": "C2/m", "property": "refractive index and optical absorption", "method": {"name": "r²SCAN by independent particles, moved to HSE06's gap, without excitons, local fields, phonons or spin–orbit coupling", "program": "dft", "known_error": "We have no test on magnets, and in our tests on 54 other crystals with direct gaps over 1.2 eV, it missed the refractive index measured below the gap by 3% on average."}, "notes": ["In a magnet one shift for all transitions is crude, and those within an ion's own shell, which colour many such crystals, are missing. If p, d or f levels of Cm form a band edge, spin–orbit coupling mixes them, which can brighten a weak or forbidden transition, though not one that parity forbids. r²SCAN misplaces the f levels of Cm, so the transitions from or to them are unreliable.", "Spin–orbit coupling, which is left out, narrows the band gap by an estimated 0.27 eV, and may move the onsets by as much.", "The onsets share the error of HSE06's gap. We have no test on such magnets, and in our tests on four magnetic dioxides of actinides HSE06 missed the measured gap by 0.3 eV on average.", "The remaining notes are on the crystal's structure and ground state.", "Nearly all the compounds of Cm from which the hull is built are copies of like elements' compounds, so a missing competing phase is likelier than usual.", "The gap in r²SCAN is typically 20 to 30% too narrow, by our tests.", "With spin–orbit coupling a gap in r²SCAN is usually too narrow, so it needn't be nearer the real one than the gap without.", "r²SCAN can choose the wrong magnetic order, or give one to a crystal that really has none."], "caution": "The crystal's structure or ground state is in some doubt; see the notes after the results.", "values": {"refractive_index_at_long_wavelengths": 2.02, "electronic_permittivity": 4.09, "refractive_index_at_589_nm": 2.06, "refractive_index_at_589_nm_by_polarisation": {"at 26° from c": 2.05, "at 10° from a": 2.07, "along b": 2.07}, "birefringence_at_long_wavelengths": 0.015, "birefringence_at_589_nm": 0.018, "abbe_number": 35, "onset_of_direct_absorption_at_1_per_μm_eV": 4.84, "onset_above_band_gap_eV": 0.64, "onset_of_direct_absorption_at_10_per_μm_eV": 5.09, "direct_absorption_at_589_nm_per_μm": 0, "efficiency_of_an_ideal_solar_cell_0.5_μm_thick_by_direct_absorption_percent": 0.0}, "structure": {"cell": {"a": 12.536, "b": 5.686, "c": 8.716, "beta": 105.95}, "sites": [["K", "4i", 0.1155, 0, 0.4784], ["Cm", "4i", 0.1292, 0, 0.9295], ["Cm", "4i", 0.4115, 0, 0.7969], ["Nb", "4i", 0.3411, 0, 0.2973], ["O", "4g", 0, 0.2509, 0], ["O", "4i", 0.3265, 0, 0.5009], ["O", "8j", 0.0479, 0.2667, 0.7091], ["O", "8j", 0.2348, 0.2343, 0.168]], "relaxed_in": "r²SCAN", "starting_structure": "a guess, made by putting other elements into another crystal's structure, with its cell estimated from like compounds, by learned potentials and a fit to DFT's volumes"}, "ground_state": {"method": "r²SCAN", "program": "dft", "energy_above_hull_meV_per_atom": 0, "magnetic_order": "antiferromagnetic"}, "notes_on_the_results": {"notes": ["Every transition is moved up by 1.38 eV, which makes the least direct gap 4.21 eV, as in HSE06. That is also its band gap, to within 0.02 eV.", "The transition across r²SCAN's least direct gap is forbidden or nearly so: its Kane energy 2|p|²/m is under 0.01 eV. The first transition at that point whose mean Kane energy is 1 eV or more lies 2.25 eV higher.", "Direct absorption that is under 1 per μm, but can still matter in a thick piece, begins at the least direct gap of 4.21 eV.", "The polarisations' onsets lie close together: their spread, from where one reaches 1 per μm to where all do, is 0.06 eV.", "Up to 11 eV, the mean ε₂, smoothed by 0.1 eV, has peaks of 2.1 at 5.5 eV and 5.7 at 8.1 eV.", "The remaining notes are on the crystal's structure and ground state.", "The ground state's band edges weren't searched for again with spin–orbit coupling, so its gap with that may be too wide."]}, "run_times": {"this_property": ["HSE06 single point with band energies (40 atoms, 16 k-points, bands at 4 k-points, spin-polarised): 9.8 min on 32 vCPUs (Intel Xeon).", "r²SCAN single point with independent-particle optics, 2 runs (40 atoms, 81 k-points, spin-polarised): 44 s (1 k-point for the optics, 180 empty bands) and 17 min (241 empty bands, k·p interpolation between the k-points) on 16 vCPUs (AMD EPYC).", "Together these used 10 vCPU-hours."]}}